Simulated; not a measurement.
{"formula": "In2Te2S", "space_group": "C2/m", "property": "electric field gradients and quadrupole couplings", "method": {"name": "r²SCAN+rVV10", "program": "dft", "known_error": "In our tests on 74 crystals, 83 quadrupole couplings of various elements lay typically 10% from the measured ones, and within 25% four times in five, though small ones can be far off."}, "notes": ["The gradients are for atoms at rest. Vzz is the tensor's principal value of largest size. A coupling is the size of eQVzz/h, for the isotope's tabulated quadrupole moment Q (Stone, IAEA, INDC(NDS)-0833, 2021). A site's number counts its element's sites in the structure's order.", "Spin–orbit coupling is left out, which can move the gradients at and beside In and Te. In our tests it moved some heavy elements' by next to nothing, and Bi's in Bi₂Se₃ by over half.", "The remaining notes are on the crystal's structure and ground state.", "The gap in r²SCAN+rVV10 is typically 20 to 30% too narrow, by our tests.", "With spin–orbit coupling a gap in r²SCAN+rVV10 is usually too narrow, so it needn't be nearer the real one than the gap without."], "structure": {"cell": {"a": 15.414, "b": 4.317, "c": 11.884, "beta": 118.47}, "sites": [["In", "4i", 0.1514, 0, 0.0056], ["In", "4i", 0.2192, 0, 0.3619], ["Te", "4i", 0.1454, 0, 0.5438], ["Te", "4i", 0.3676, 0, 0.1578], ["S", "4i", 0.0816, 0, 0.1502]], "relaxed_in": "r²SCAN+rVV10", "starting_structure": "a calculated one from the Alexandria database"}, "values": {"sites": {"In1": {"Vzz_1e21_V_per_m2": -11.6, "asymmetry": 0.61, "Vzz_axis": "towards a neighbouring S", "isotope": "115In", "quadrupole_coupling_size_MHz": 216, "highest_NQR_line_MHz": 34.9}, "In2": {"Vzz_1e21_V_per_m2": -11.8, "asymmetry": 0.32, "Vzz_axis": "towards a neighbouring S", "isotope": "115In", "quadrupole_coupling_size_MHz": 221, "highest_NQR_line_MHz": 36.5}, "Te1": {"Vzz_1e21_V_per_m2": 8.76, "asymmetry": 0.49}, "Te2": {"Vzz_1e21_V_per_m2": -11.4, "asymmetry": 0.59}, "S": {"Vzz_1e21_V_per_m2": -14.2, "asymmetry": 0.44, "isotope": "33S", "quadrupole_coupling_size_MHz": 23.8, "highest_NQR_line_MHz": 12.3}}}, "ground_state": {"method": "r²SCAN+rVV10", "program": "dft", "energy_above_hull_meV_per_atom": 65, "magnetic_order": "none"}, "notes_on_the_results": {"notes": ["By Löwdin's projections, In1's p orbital along the axis of Vzz holds 0.56 electrons, and the two across it 0.54 each on average; In2's p orbital along the axis of Vzz holds 0.56 electrons, and the two across it 0.54 each on average. These counts move charge from anions to cations, so they compare only between sites with like neighbours, and to about 0.03 electron. In our tests an imbalance of under 0.2 electron followed the gradient poorly."]}, "run_times": {"this_property": ["r²SCAN+rVV10 single point with electric field gradients (10 atoms, 108 k-points): 23 s on 4 vCPUs (AMD EPYC).", "r²SCAN+rVV10 single point (10 atoms, 108 k-points): 36 s on 4 vCPUs (AMD EPYC).", "Together these used 3.9 vCPU-minutes."]}}